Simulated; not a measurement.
{"formula": "LaYCo", "space_group": "P2_1/m", "property": "Bader charges", "method": {"name": "r²SCAN, with Bader's analysis of the density", "program": "our DFT code", "known_error": "In our tests on over 100 crystals, our DFT code's and VASP's mean charges of an element differed by 0.01 e in the median, and by about 0.3 e at most, in perchlorates, where our DFT code's match a calculation with all the electrons."}, "notes": ["A Bader charge is not an oxidation state: in a salt it's usually smaller, and in an alloy it also counts how the atoms share the space.", "Our own script averages the atoms' charges, and gives any maximum of the density on a bond between two like atoms of a non-metal or metalloid to those atoms.", "Electrons between the atoms, as in an electride, count as an atom's unless the density has a maximum there.", "The remaining notes are on the crystal's structure and ground state.", "r²SCAN puts the magnetic metals Cr, Fe and Co too low in energy beside many of their compounds, so one that has been made can seem unstable, most of all where that element is among its competing phases."], "values": {"mean_charges_e": {"La": 0.48, "Y": 1.18, "Co": -1.66}, "mean_basin_volumes_Å3": {"La": 31.8, "Y": 23.8, "Co": 24.1}}, "structure": {"cell": {"a": 5.935, "b": 4.065, "c": 7.032, "beta": 110.22}, "sites": [["La", "2e", 0.0142, 0.25, 0.2917], ["Y", "2e", 0.5581, 0.25, 0.816], ["Co", "2e", 0.1408, 0.25, 0.9489]], "relaxed_in": "r²SCAN", "starting_structure": "a calculated one from the Alexandria database"}, "ground_state": {"method": "r²SCAN", "program": "our DFT code", "energy_above_hull_meV_per_atom": 90, "magnetic_order": "none"}, "notes_on_the_results": {"notes": ["The remaining notes are on the crystal's structure and ground state.", "Another structure of this formula, one from Alexandria in space group Immm, lies 18 meV per atom below the crystal."]}, "run_times": {"this_property": ["Our DFT code, r²SCAN single point with Bader charges (6 atoms, 528 k-points): 50 s on 4 vCPUs (Intel Xeon)."]}}